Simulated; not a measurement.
{"formula": "Cu2MoSe4", "space_group": "P-42m", "property": "doping limits", "method": {"name": "r²SCAN+rVV10 supercells of the charged native defects, at one k-point, corrected for their size, and set against HSE06's band edges", "program": "VASP 6.6.1, with our DFT code for the band edges and the permittivity, and pydefect 0.10.1 for the correction", "known_error": "Where two crystals' limits differed by 0.75 eV or more, the one with the lower value had reached the higher measured carrier density in 26 of 26 p-type pairs, mostly against three oxides, and 36 of 47 n-type ones, and in wide gaps the limits can be too hopeful by 0.7 eV or more."}, "notes": ["The limits are from vacancies of Cu, Mo and Se; interstitial Cu, Mo and Se; the antisites Se on Cu, Se on Mo, Cu on Se, Mo on Se, Mo on Cu and Cu on Mo. Net charges are in brackets, with any spin. With its electrons paired, each is taken at its usual charges, or, if it has none, at growing charges of both signs, up to one that is too great for it, and beyond 4 only as far as its ions' full charges lead. Unpaired electrons are tried where one of those states has a level for them. A listed state needn't be the defect's stable one anywhere in the gap, and at a high charge may include carriers that the host traps beside it. The supercell has 56 atoms, and its images lie 11.0 Å apart. There, at one mean-value k-point, away from Γ, VASP relaxed 70 defect structures with PBEsol, and then, with r²SCAN+rVV10, each defect's best at each charge that it held. A relaxation stops, often at its first step in the second functional, once it is predicted to gain under 4 meV more in the first or 8 meV in the second, and that gain is counted. One that runs out of steps may have up to 50 meV left. The size correction (after Kumagai and Oba) uses a static permittivity of 6.4 to 8.6 by axis.", "A limit is the Fermi level at which the first of these native defects costs nothing, and says nothing of whether a dopant dissolves or is shallow.", "The remaining notes are on the crystal's structure and ground state.", "r²SCAN+rVV10 puts Cu's and Ag's filled d levels too high, so such a compound's gap is typically 0.6 to 1.1 eV too narrow, and can close."], "structure": {"cell": {"a": 5.497, "c": 5.48}, "sites": [["Cu", "2e", 0.5, 0, 0], ["Mo", "1a", 0, 0, 0], ["Se", "4n", 0.2441, 0.2441, 0.2566]], "relaxed_in": "r²SCAN+rVV10", "starting_structure": "a calculated one from the Alexandria database"}, "values": {"host_band_gap_eV": 1.35, "p_type_limit_above_valence_band_eV": null, "n_type_limit_below_conduction_band_eV": -0.44, "growth_for_these_limits": "the best for each doping"}, "ground_state": {"method": "r²SCAN+rVV10", "program": "our DFT code", "energy_above_hull_meV_per_atom": 45, "magnetic_order": "none"}, "notes_on_the_results": {"notes": ["Aligned by the mean electrostatic potential, HSE06's valence-band top lies 0.35 eV below r²SCAN+rVV10's, and its conduction-band bottom 0.17 eV above r²SCAN+rVV10's, whose gap is 0.83 eV with the supercell's settings. The chemical potentials are bounded by the crystal's competing phases, calculated in our DFT code with r²SCAN+rVV10 at 0 K. Any lower form of its own formula is ignored. These energies put the crystal 45 meV per atom above its competing phases of other formulas, so it is taken as level with them, which narrows the chemical potentials' range or fixes them.", "p-type limit: not settled, since the atoms didn't settle around Se on Mo (4+), which might pin first. The structures that did settle put it at −0.22 eV or more, counted from the valence-band top into the gap. Only with the Fermi level at that value would interstitial Cu (+) cost nothing. This is with chemical potentials, counted from the elements at 0 K, of −0.32 eV for Cu, −2.14 eV for Mo and −0.06 eV for Se, in equilibrium with solid CuSe from our own calculations, solid MoSe₂ from the Materials Project and solid CuSe₂ from the Materials Project. The limit depends on how stable solid CuSe really is, for which only a predicted structure was used.", "In that growth, with the Fermi level at the valence-band top, the formation energies, in the order in which the donors would pin it, are 0.22 eV for interstitial Cu (+), 2.26 eV for Mo on Cu (2+, spin 1/2), 4.70 eV for interstitial Mo (4+), 4.05 eV for interstitial Mo (3+, spin 1/2), 1.40 eV for Se on Cu (+), 9.33 eV for interstitial Mo (6+), 8.25 eV for interstitial Mo (5+, spin 1/2), 3.58 eV for Se on Mo (2+), 1.97 eV for Mo on Cu (+), 2.39 eV for Cu on Se (+), 2.64 eV for Se on Mo (+, spin 1/2), 5.32 eV for Mo on Se (2+, spin 1), 2.71 eV for the Se vacancy (+, spin 1/2) and 5.27 eV for Mo on Se (+, spin 1/2). Where a defect costs more at a greater charge, by these energies it never takes that charge with the Fermi level in the gap. For Mo on Se (4+) there is only a rough estimate from PBEsol, by which it would pin the Fermi level later. Interstitial Cu (+) has 3 Se at 2.44 to 2.51 Å, 2 Cu at 2.54 Å and 1 Mo at 2.91 Å.", "n-type limit: −0.44 eV, counted from the conduction-band bottom into the gap, and so inside the band. Only with the Fermi level there would the Cu vacancy (−) cost nothing. This is with chemical potentials, counted from the elements at 0 K, of −0.16 eV for Cu, −1.82 eV for Mo and −0.22 eV for Se, in equilibrium with solid CuSe from our own calculations, solid MoSe₂ from the Materials Project and solid Cu₃Se₂ from the Materials Project. The limit depends on how stable solid CuSe really is, for which only a predicted structure was used.", "In that growth, with the Fermi level at the conduction-band bottom, the formation energies, in the order in which the acceptors would pin it, are 0.44 eV for the Cu vacancy (−), 1.71 eV for Cu on Mo (3−), 1.26 eV for Cu on Mo (2−, spin 1/2), 3.37 eV for Cu on Mo (4−, spin 1/2), 3.77 eV for the Mo vacancy (4−), 2.92 eV for the Mo vacancy (3−, spin 1/2), 2.39 eV for Se on Mo (2−), 7.76 eV for the Mo vacancy (6−), 3.52 eV for interstitial Se (2−), 2.56 eV for interstitial Se (−, spin 1/2), 2.57 eV for Se on Mo (−, spin 1/2), 5.63 eV for Mo on Se (2−), 3.05 eV for the Se vacancy (−, spin 1/2), 3.39 eV for Cu on Se (−, spin 1) and 5.13 eV for Mo on Se (−, spin 1/2). Where a defect costs more at a greater charge, by these energies it never takes that charge with the Fermi level in the gap. Around the Cu vacancy (−), its 4 nearest Se (at first 2.40 Å away) move about 0.05 Å inwards, and its 2 nearest Mo (at first 2.75 Å away) move by under 0.05 Å on average.", "The Se vacancy (2+), Se on Cu (3+), Se on Cu (2+), Cu on Se (3+), Cu on Se (2+), Mo on Se (6+), Mo on Cu (5+), Mo on Cu (3+) and Mo on Cu (4+) are left out, since each doesn't hold that charge here, and takes electrons from the valence band or from distant atoms. The Se vacancy (2−), the Mo vacancy (5−), Se on Mo (4−), Se on Mo (3−), Cu on Se (3−), Cu on Se (2−), Cu on Mo (5−), Mo on Se (4−) and Mo on Se (3−) are left out, since each doesn't hold that charge here, and gives electrons to the conduction band or to distant atoms. Whether a defect holds a charge was tested only in PBEsol or r²SCAN, so a state that is left out might be held with the Fermi level between r²SCAN's band edge and HSE06's. The n-type limit lies beyond r²SCAN's own band edge, so such a state could pin the Fermi level sooner. A hole or an electron in a wide orbital that is made of a band's own states is taken to move with that band's edge from r²SCAN to HSE06. The formation energies above include that change, which is 2.10 eV for interstitial Mo (6+), 2.10 eV for interstitial Mo (5+, spin 1/2), 0.35 eV for interstitial Mo (3+, spin 1/2), 0.70 eV for Se on Mo (2+), 0.17 eV for the Se vacancy (−, spin 1/2), 0.69 eV for interstitial Se (2−), 0.17 eV for interstitial Se (−, spin 1/2), 0.17 eV for Cu on Se (−, spin 1) and 0.17 eV for Cu on Mo (4−, spin 1/2).", "The remaining notes are on the crystal's structure and ground state.", "Another structure of this formula, one built by analogy with a form of Cu₂WSe₄, in space group I-42m, lies 8 meV per atom below the crystal."]}, "run_times": {"this_property": ["Our DFT code, r²SCAN single point, 2 runs (7 atoms): 7 s (54 k-points) and 14 s (250 k-points) on 4 vCPUs (AMD EPYC).", "Our DFT code, r²SCAN single point with band energies, 4 runs (7 atoms): from 11 s (108 k-points, bands at 4 k-points) to 22 s (128 k-points, bands at 99 k-points) on 4 vCPUs, summing to 61 s.", "Our DFT code, HSE06 single point with band energies (7 atoms, 5×5×5 k-mesh, bands at 6 k-points): 60 s on 16 vCPUs (AMD EPYC).", "Our DFT code, r²SCAN DFPT Γ-point phonons, permittivity and Born charges with their ground state (7 atoms, 128 k-points, further k-points of its own for the field's response): 34 s on 16 vCPUs (AMD EPYC).", "pydefect, finite-size charge corrections, 103 runs: 1 to 4 s each on 4 vCPUs, summing to 4.0 min.", "Its runs, timed or not, include those on the perfect crystal, and any on an element, but not those behind its hull of competing phases."]}}